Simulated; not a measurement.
{"formula": "SrPaMo2O8", "space_group": "I-4", "property": "band gap", "method": {"name": "HSE06, without phonons or spin–orbit coupling", "program": "dft", "known_error": "In our one test on a magnet of a 4d or 5d metal HSE06's gap was about 2 eV wider than the measured one, and in 44 magnetic insulators of 3d metals it missed by 0.7 eV on average."}, "notes": ["The least direct gap is taken within one spin.", "Spin–orbit coupling, which is left out, may narrow this gap, as it does those of UO₃'s forms by 0.4 to 1.0 eV (Wei et al., 2025).", "Without it, HSE06's gaps for four of those are 0.3 to 1.3 eV wider than the measured ones.", "HSE06's band edges were sought on its k-mesh, at points where the ground state's bands lie at or near their edges, and where its own levels pointed to a narrower gap. So a place that symmetry doesn't fix is usually taken from those bands, and is only rough.", "An atomic sphere holds only a third to three quarters of a 4d or 5d ion's spin.", "Coordinates of k are in the reciprocal axes of the conventional cell.", "The remaining notes are on the crystal's structure and ground state.", "Few compounds of Pa have been made, so a missing competing phase is likelier than usual.", "The gap in r²SCAN+U may be too narrow, but a U on Mo or W can also open a gap in a crystal that is really a metal.", "r²SCAN+U can choose the wrong magnetic order, or give one to a crystal that really has none."], "caution": "Some of these results are doubtful; see the notes after them.", "structure": {"cell": {"a": 5.29, "c": 11.297}, "sites": [["Sr", "2a", 0, 0, 0], ["Pa", "2c", 0, 0.5, 0.25], ["Mo", "2b", 0, 0, 0.5], ["Mo", "2d", 0, 0.5, 0.75], ["O", "8g", 0.1639, 0.2455, 0.4123], ["O", "8g", 0.1972, 0.7592, 0.8274]], "relaxed_in": "r²SCAN+U (U = 2.7 eV on Mo)", "starting_structure": "a calculated one from the Alexandria database"}, "values": {"band_gap_eV": 1.39, "gap_type": "indirect, but nearly direct", "valence_top_at": "zone-boundary point k = (0.5, 0, 0.5)", "conduction_bottom_at": "near k = (0.01, 0.35, 1)", "least_direct_gap_eV": 1.42, "least_direct_gap_at": "near k = (0.5, 0, 0)", "band_gap_with_spin_orbit_eV": null, "sizes_of_the_largest_moments_within_atomic_spheres_μB": {"Mo": 0.96, "Pa": 0.15}}, "ground_state": {"method": "r²SCAN+U", "program": "dft", "energy_above_hull_meV_per_atom": 177, "band_gap_eV": 0.92, "band_gap_with_spin_orbit_eV": 0.89, "magnetic_order": "ferromagnetic"}, "notes_on_the_results": {"notes": ["Both edges belong to the majority spin.", "HSE06 can hold up moments and open a false gap in a compound of a 4d or 5d metal that is really a metal, as many ruthenates and molybdates are.", "HSE06 with spin–orbit coupling isn't set up here for magnets. The change that the coupling makes in r²SCAN+U would leave a gap of 1.36 eV, but what it does to this partly filled shell there needn't hold in HSE06."]}, "run_times": {"this_property": ["HSE06 single point with band energies, 2 runs (12 atoms, 4×4×4 k-mesh, bands at 5 k-points, spin-polarised): 3.1 to 3.8 min each on 16 vCPUs (Intel Xeon).", "PBEsol+U single point, 2 runs (12 atoms, 16 k-points, spin-polarised): 11 to 15 s each on 4 vCPUs (Intel Xeon).", "PBEsol+U search for the lowest filling of the orbitals (12 atoms, 16 k-points, spin-polarised, light settings): 90 s on 4 vCPUs (Intel Xeon).", "Together these used 2.0 vCPU-hours."]}}